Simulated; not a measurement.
{"series": "Reduction of V(V) with n × fluoride, at a net charge of −2, to V(IV), with a proton for each electron", "what_changes": "the number of ligands, n", "about": "These values are gathered from the members' own records, and the series may have further members that aren't given here. A pair of members is compared in the methods that have both. The methods disagree on it if two put it in opposite orders, each by more than any stated margin, and it's otherwise too close to tell if one is within that margin. Signs are counted likewise. A percentage is null where the mean size is within the margin. Agreement between methods doesn't show that they're right.", "quantities": [{"quantity": "standard potential against the hydrogen electrode, in V, with 12 outer waters", "methods_and_checks": ["Single points in def2-TZVPD and SMD water, with any CCSD(T) in a local approximation (DLPNO) and near its basis limit, on B3LYP-D4's structures and vibrations of the lowest forms that a learned potential proposed, at 25 °C. Any CCSD(T) has ωB97M-V's outer waters. All methods share their arrangements, which scatter by about 6 kJ/mol a solute, so small differences between members may be chance. Against 76 potentials that were measured, or follow from measured constants, ωB97M-V's values with 12 outer waters were 0.20 V off on average (34% of their mean size), with a mean error of +0.12. The other methods' average misses were: PBE0-D3(BJ) 0.19, r²SCAN-D4 0.31, CCSD(T) 0.08 (on 12). Between like-charged cases that differ only in the ion or the ligand, the 104 changes were off by 35% of their measured mean size, and 96% of the 83 of 0.2 V or more had the right sign. Within one oxidation state, the 46 changes were off by 14% of their measured mean size, and 100% of the 35 of 0.2 V or more had the right sign. The check of ωB97M-V, whose marks were 0.3 V, 50% and 85%, was passed."], "members": [{"member": "n = 1", "note": "[VO₃F]²⁻ + H₂O + H⁺ + e⁻ ⇌ [VOF(OH)₃]²⁻.", "ωB97M-V": 0.67, "PBE0-D3(BJ)": 0.4, "r²SCAN-D4": -0.04}, {"member": "n = 2", "note": "[VO₂F₂(OH)]²⁻ + H⁺ + e⁻ ⇌ [VOF₂(OH)₂]²⁻.", "ωB97M-V": 1.02, "PBE0-D3(BJ)": 0.9, "r²SCAN-D4": 0.28}, {"member": "n = 3", "note": "[VO₂F₃]²⁻ + H⁺ + e⁻ ⇌ [VOF₃(OH)]²⁻.", "ωB97M-V": 1.01, "PBE0-D3(BJ)": 0.84, "r²SCAN-D4": 0.27}, {"member": "n = 4", "note": "[VOF₄(OH)]²⁻ + H⁺ + e⁻ ⇌ [VOF₄(H₂O)]²⁻.", "ωB97M-V": 1.63, "PBE0-D3(BJ)": 1.43, "r²SCAN-D4": 0.85}, {"member": "n = 5", "note": "[VOF₅]²⁻ + H⁺ + e⁻ ⇌ [VF₅(OH)]²⁻.", "ωB97M-V": 0.99, "PBE0-D3(BJ)": 0.85, "r²SCAN-D4": 0.3}], "agreement": {"margin": 0.05, "all methods": {"on_each_member's_sign": {"agree": 4, "disagree": 0, "too_close_to_tell": 1}, "on_each_pair's_order": {"agree": 7, "disagree": 0, "too_close_to_tell": 3}}, "PBE0-D3(BJ) against ωB97M-V": {"on_each_member's_sign": {"agree": 5, "disagree": 0}, "on_each_pair's_order": {"agree": 7, "disagree": 0, "too_close_to_tell": 3}, "mean_difference": -0.18, "mean_absolute_difference_as_percent_of_the_mean_size": 16.9, "mean_absolute_difference_in_changes_between_members_as_percent_of_their_mean_size": 18.5}, "r²SCAN-D4 against ωB97M-V": {"on_each_member's_sign": {"agree": 4, "disagree": 0, "too_close_to_tell": 1}, "on_each_pair's_order": {"agree": 7, "disagree": 0, "too_close_to_tell": 3}, "mean_difference": -0.732, "mean_absolute_difference_as_percent_of_the_mean_size": 68.8, "mean_absolute_difference_in_changes_between_members_as_percent_of_their_mean_size": 10.8}}}, {"quantity": "standard potential against the hydrogen electrode, in V, with no outer waters", "methods_and_checks": ["Single points in def2-TZVPD and SMD water, with any CCSD(T) in a local approximation (DLPNO) and near its basis limit, on B3LYP-D4's structures and vibrations of the lowest forms that a learned potential proposed, at 25 °C. Each species' form was chosen by ωB97M-V, allowing for outer waters, and so needn't be its lowest without them, or in another method. Against 76 potentials that were measured, or follow from measured constants, ωB97M-V's values with no outer waters were 0.47 V off on average (83% of their mean size), with a mean error of +0.43. The other methods' average misses were: PBE0-D3(BJ) 0.36, r²SCAN-D4 0.27, LC-ωPBE-D3(BJ) 0.44, CCSD(T) 0.29 (on 12). Between like-charged cases that differ only in the ion or the ligand, the 104 changes were off by 29% of their measured mean size, and 99% of the 83 of 0.2 V or more had the right sign. Within one oxidation state, the 46 changes were off by 18% of their measured mean size, and 100% of the 35 of 0.2 V or more had the right sign. The check of ωB97M-V, whose marks were 0.3 V, 50% and 85%, was missed."], "members": [{"member": "n = 1", "note": "[VO₃F]²⁻ + H₂O + H⁺ + e⁻ ⇌ [VOF(OH)₃]²⁻.", "ωB97M-V": 0.52, "PBE0-D3(BJ)": 0.29, "r²SCAN-D4": -0.17, "LC-ωPBE-D3(BJ)": 0.46}, {"member": "n = 2", "note": "[VO₂F₂(OH)]²⁻ + H⁺ + e⁻ ⇌ [VOF₂(OH)₂]²⁻.", "ωB97M-V": 0.91, "PBE0-D3(BJ)": 0.75, "r²SCAN-D4": 0.18, "LC-ωPBE-D3(BJ)": 0.9}, {"member": "n = 3", "note": "[VO₂F₃]²⁻ + H⁺ + e⁻ ⇌ [VOF₃(OH)]²⁻.", "ωB97M-V": 0.93, "PBE0-D3(BJ)": 0.76, "r²SCAN-D4": 0.18, "LC-ωPBE-D3(BJ)": 0.91}, {"member": "n = 4", "note": "[VOF₄(OH)]²⁻ + H⁺ + e⁻ ⇌ [VOF₄]²⁻ + H₂O.", "ωB97M-V": 1.56, "PBE0-D3(BJ)": 1.41, "r²SCAN-D4": 0.68, "LC-ωPBE-D3(BJ)": 1.61}, {"member": "n = 5", "note": "[VOF₅]²⁻ + H⁺ + e⁻ ⇌ [VF₅(OH)]²⁻.", "ωB97M-V": 1.1, "PBE0-D3(BJ)": 0.96, "r²SCAN-D4": 0.35, "LC-ωPBE-D3(BJ)": 1.05}], "agreement": {"margin": 0.05, "all methods": {"on_each_member's_sign": {"agree": 4, "disagree": 1}, "on_each_pair's_order": {"agree": 9, "disagree": 0, "too_close_to_tell": 1}}, "PBE0-D3(BJ) against ωB97M-V": {"on_each_member's_sign": {"agree": 5, "disagree": 0}, "on_each_pair's_order": {"agree": 9, "disagree": 0, "too_close_to_tell": 1}, "mean_difference": -0.17, "mean_absolute_difference_as_percent_of_the_mean_size": 16.9, "mean_absolute_difference_in_changes_between_members_as_percent_of_their_mean_size": 8.8}, "r²SCAN-D4 against ωB97M-V": {"on_each_member's_sign": {"agree": 4, "disagree": 1}, "on_each_pair's_order": {"agree": 9, "disagree": 0, "too_close_to_tell": 1}, "mean_difference": -0.76, "mean_absolute_difference_as_percent_of_the_mean_size": 75.7, "mean_absolute_difference_in_changes_between_members_as_percent_of_their_mean_size": 17.6}, "LC-ωPBE-D3(BJ) against ωB97M-V": {"on_each_member's_sign": {"agree": 5, "disagree": 0}, "on_each_pair's_order": {"agree": 9, "disagree": 0, "too_close_to_tell": 1}, "mean_difference": -0.018, "mean_absolute_difference_as_percent_of_the_mean_size": 3.8, "mean_absolute_difference_in_changes_between_members_as_percent_of_their_mean_size": 11.5}}}]}